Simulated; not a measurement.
{"formula": "Cs4AgAu3", "space_group": "Pmm2", "property": "Bader charges", "method": {"name": "r²SCAN, with Bader's analysis of the density", "program": "our DFT code", "known_error": "In our tests on over 100 crystals, our DFT code's and VASP's mean charges of an element differed by 0.01 e in the median, and by about 0.3 e at most, in perchlorates, where our DFT code's match a calculation with all the electrons."}, "notes": ["Sites are numbered by element in the order of the structure's list, and are given only where an element's atoms differ by 0.05 e or more.", "A Bader charge is not an oxidation state: in a salt it's usually smaller, and in an alloy it also counts how the atoms share the space.", "Our own script averages the atoms' charges, and gives any maximum of the density on a bond between two like atoms of a non-metal or metalloid to those atoms.", "Electrons between the atoms, as in an electride, count as an atom's unless the density has a maximum there.", "The values leave out spin–orbit coupling."], "caution": "The crystal's structure or ground state is in some doubt; see the notes after the results.", "values": {"mean_charges_e": {"Cs": 0.72, "Ag": -0.53, "Au": -0.78}, "charges_of_unlike_sites_e": {"Au1": -0.76, "Au2": -0.83, "Au3": -0.76}, "mean_basin_volumes_Å3": {"Cs": 41.6, "Ag": 38.8, "Au": 40.5}}, "structure": {"cell": {"a": 5.016, "b": 5.118, "c": 12.789}, "sites": [["Cs", "1a", 0, 0, 0], ["Cs", "1b", 0, 0.5, 0.4869], ["Cs", "1c", 0.5, 0, 0.2764], ["Cs", "1d", 0.5, 0.5, 0.7791], ["Ag", "1a", 0, 0, 0.6842], ["Au", "1b", 0, 0.5, 0.1968], ["Au", "1c", 0.5, 0, 0.5785], ["Au", "1d", 0.5, 0.5, 0.0776]], "relaxed_in": "r²SCAN", "starting_structure": "a calculated one from the Alexandria database"}, "ground_state": {"method": "r²SCAN", "program": "our DFT code", "energy_above_hull_meV_per_atom": 18, "magnetic_order": "none"}, "notes_on_the_results": {"notes": ["The remaining notes are on the crystal's structure and ground state.", "The ground state's bands, in r²SCAN, touch or overlap only slightly, and that functional can close a real gap."]}, "run_times": {"this_property": ["Our DFT code, r²SCAN single point with Bader charges (8 atoms, 288 k-points): 90 s on 4 vCPUs (Intel Xeon)."]}}